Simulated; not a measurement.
{"formula": "Nb2GaAl", "space_group": "P2_1/m", "property": "Bader charges", "method": {"name": "r²SCAN, with Bader's analysis of the density", "program": "our DFT code", "known_error": "In our tests on over 100 crystals, our DFT code's and VASP's mean charges of an element differed by 0.01 e in the median, and by about 0.3 e at most, in perchlorates, where our DFT code's match a calculation with all the electrons."}, "notes": ["Sites are numbered by element in the order of the structure's list, and are given only where an element's atoms differ by 0.05 e or more.", "A Bader charge is not an oxidation state: in a salt it's usually smaller, and in an alloy it also counts how the atoms share the space.", "Our own script averages the atoms' charges, and gives any maximum of the density on a bond between two like atoms of a non-metal or metalloid to those atoms.", "Electrons between the atoms, as in an electride, count as an atom's unless the density has a maximum there."], "values": {"mean_charges_e": {"Nb": 0.57, "Ga": -1.55, "Al": 0.41}, "charges_of_unlike_sites_e": {"Nb1": 0.53, "Nb2": 0.61}, "mean_basin_volumes_Å3": {"Nb": 17.3, "Ga": 19.7, "Al": 12.2}}, "structure": {"cell": {"a": 5.305, "b": 3.791, "c": 7.008, "beta": 109.23}, "sites": [["Nb", "2e", 0.1855, 0.25, 0.4209], ["Nb", "2e", 0.1845, 0.25, 0.9216], ["Ga", "2e", 0.6554, 0.25, 0.7894], ["Al", "2e", 0.6537, 0.25, 0.2877]], "relaxed_in": "r²SCAN", "starting_structure": "a calculated one from the Alexandria database"}, "ground_state": {"method": "r²SCAN", "program": "our DFT code", "energy_above_hull_meV_per_atom": 80, "magnetic_order": "none"}, "run_times": {"this_property": ["Our DFT code, r²SCAN single point with Bader charges (8 atoms, 630 k-points): 18 s on 16 vCPUs (Intel Xeon)."]}}